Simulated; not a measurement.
{"material": "Mo₂C on InGaAs₂(110)", "family": "semiconductors under one contact", "design": {"semiconductor": "InGaAs2", "face": "(110)", "contact": "Mo2C"}, "name": "Mo₂C on InGaAs₂(110)", "semiconductor": "InGaAs2", "semiconductor_face": "(110)", "contact": "Mo2C", "contact_structure": "ζ-Fe₂N type", "contact_space_group": "Pbcn", "spin": "none, so any magnetic order is left out", "terminating_element": null, "segregated_element": null, "method": "Periodic cells of alternating semiconductor and contact, each with two interfaces and its own orientation of the contact, which takes the strain. The learned potential PET-MAD chose each cell's endings and arrangement. Our DFT code then relaxed all but the semiconductor's middle in r²SCAN (PAW, 480 eV). A barrier joins r²SCAN's Fermi level to the bulk's HSE06 band edges through the electrostatic potential in that middle, with spin–orbit coupling in the valence edge. It and the interface energy are means of the cell's two interfaces. The interface energy is against the bulk semiconductor and the strained contact, whose strain energy is the learned potential's, at the chemical potentials given, which are in the middle of any range that is left free, and against the pure element for any added atoms. That with no reservoir has each cell at the potentials that favour it least, of those that the two crystals allow with the difference between the two mixed elements held as given. A relaxation has settled once its forces are under 0.12 eV/Å and the next step promises under 0.03 eV, or once they are under 0.35 eV/Å and two steps have gained under 0.03 eV.", "check_against_measurements": {"summary": "The calculated electron barriers were compared with 84 published values, for cleanly laid metals and a few silicides on 16 semiconductors, and their difference between two semiconductors under one contact was 0.42 eV off (root mean square), or 0.38 eV without two partly finished cases. Diamond, SiC, GaN and ZnO were then set aside, as their barriers had been 0.6 to 1.2 eV off in separate checks of changing the contact, and on the other eleven it was 0.30 eV off, against 0.58 eV for predicting none, with barriers that were 0.16 eV too low on average, and nearly 0.4 eV on ZnS, ZnTe and CdTe. The difference between two contacts on one III–V crystal was worse than predicting none, and so was that between two nitrides or other such compounds on Si or Ge. On Ge, counting a later comparison, six of the seven contacts that were calculated under 0.35 eV measure 0.49 to 0.60. The ordered alloys, InAs, GaSb, AlSb, AlP, BP, BAs, BeTe, CdSe, the polar faces of CdS, compound contacts on any of these but Si and Ge, hole barriers, interface energies and the effect of changing the face are unchecked.", "properties": {"electron barrier": {"bar": "missed, with an error in a change of 0.42 eV, against a bar of 0.40 and 1.50 for predicting no change, once two partly finished cases are counted", "least_change_taken_as_resolved": "0.45 eV"}}, "failed": {"a barrier's change between two contacts on one III–V crystal": "an error in a change of 0.22 eV, against a bar of 0.40 and 0.17 for predicting no change", "a barrier's change between two nitrides or other such compounds on Si or Ge": "an error in a change of 0.36 eV, against a bar of 0.40 and 0.26 for predicting no change"}}, "notes": ["with one cell, the barrier is that of the arrangement found, and another search could give a different one", "arsenic's chemical potential is against its layers as r²SCAN relaxed them, which lie much further apart than in grey arsenic", "every interface is clean and at 0 K; the search lets the outer 3 to 4 Å of each crystal mix, which for a reactive metal can take up most or all of the contact, as that may be only 11 Å thick", "the search is short and can miss the lowest arrangement, and the barriers have no image lowering or band bending", "the k-mesh is shifted to leave out the zone's centre, so states at a band's very edge aren't sampled; a negative barrier means that the Fermi level lies in the band, and its size is rough", "VASP supplied the band edges' small steps from the k-mesh to the true extrema, and the spin–orbit shift", "the two mixed elements' chemical potentials differ as the energies of formation of InAs and GaAs do, or as nearly as the contact allows", "InGaAs₂ is an ordered crystal, which stands for the alloy with equal parts"], "caution": "Some of these results are doubtful; see the notes after them.", "electron_barrier_eV": -0.38, "hole_barrier_eV": 0.9, "hse06_band_gap_eV": 0.52, "interface_energy_J_per_m2": 1.51, "interface_energy_with_no_reservoir_J_per_m2": 1.69, "values_are": "means over the cells", "cells_without_a_result": 0, "barrier_standard_error_eV": 0.14, "barrier_standard_error_is": "from the 0.14 eV by which such a contact's cells usually scatter", "chemical_potentials_against_the_elements_eV": {"In": -0.36, "Ga": -0.49, "As": -0.36, "Mo": -0.13, "C": -0.26}, "cells": [{"contact_face": "(100)", "contact_strains_percent": [6.3, -2.2], "area_angstrom2": 98.4, "formula": "C30As55Ga29In24Mo72", "electron_barrier_eV": -0.38, "hole_barrier_eV": 0.9, "interface_energy_J_per_m2": 1.51, "k_mesh": [4, 2, 1], "largest_force_eV_per_angstrom": 0.083, "relaxation_settled": true, "thickest_mixed_layer_angstrom": 0.0, "contact_atoms": 102, "contact_atoms_over_3.6_angstrom_from_the_semiconductors": 67, "structure_from_the_learned_potential": {"lattice_angstrom": [[0.0, 5.92, 0.0], [-16.617, 0.0, 0.0], [-4.849, 0.066, 40.953]], "species": ["Mo", "Mo", "Mo", "Mo", "Mo", "Mo", "Mo", "Mo", "Mo", "Mo", "Mo", "Mo", "C", "C", "C", "C", "C", "C", "Mo", "Mo", "Mo", "Mo", "Mo", "Mo", "Mo", "Mo", "Mo", "Mo", "Mo", "Mo", "As", "As", "Ga", "As", "As", "Ga", "As", "Ga", "Ga", "Ga", "As", "In", "As", "As", "In", "In", "As", "In", "Ga", "Ga", "Ga", "Ga", "As", "As", "As", "As", "As", "In", "As", "In", "As", "In", "As", "In", "Ga", "As", "Ga", "As", "Ga", "As", "Ga", "As", "As", "In", "As", "In", "As", "In", "As", "In", "Ga", "As", "Ga", "As", "Ga", "As", "Ga", "As", "As", "In", "As", "In", "As", "In", "As", "In", "Ga", "As", "Ga", "As", "Ga", "As", "Ga", "As", "As", "As", "As", "As", "In", "In", "In", "In", "Ga", "Ga", "Ga", "As", "Ga", "As", "As", "As", "As", "As", "In", "As", "In", "As", "In", "In", "Ga", "Ga", "Ga", "Ga", "As", "As", "As", "As", "As", "As", "Mo", "Mo", "Mo", "Mo", "Mo", "Mo", "Mo", "Mo", "Mo", "Mo", "Mo", "Mo", "C", "C", "C", "C", "C", "C", "Mo", "Mo", "Mo", "Mo", "Mo", "Mo", "Mo", "Mo", "Mo", "Mo", "Mo", "Mo", "C", "C", "C", "C", "C", "C", "Mo", "Mo", "Mo", "Mo", "Mo", "Mo", "Mo", "Mo", "Mo", "Mo", "Mo", "Mo", "C", "C", "C", "C", "C", "C", "Mo", "Mo", "Mo", "Mo", "Mo", "Mo", "Mo", "Mo", "Mo", "Mo", "Mo", "Mo", "C", "C", "C", "C", "C", "C"], "cartesian_positions_angstrom": [[-10.907, 4.242, -15.933], [-13.634, 5.758, -15.949], [-8.123, 2.786, -15.932], [-16.439, 4.27, -15.935], [-5.344, 4.233, -15.916], [-8.067, 5.759, -15.909], [-2.555, 2.786, -15.897], [-13.689, 2.775, -15.904], [-2.528, 5.793, -15.879], [-5.266, 1.255, -15.875], [-16.354, 1.271, -15.88], [-10.797, 1.226, -15.854], [-11.848, 2.708, -14.814], [-6.318, 2.727, -14.769], [-3.492, 4.269, -14.764], [-9.094, 4.266, -14.757], [-14.579, 4.29, -14.754], [-0.721, 2.763, -14.716], [-7.223, 4.342, -13.739], [-15.423, 5.888, -13.742], [-4.447, 5.833, -13.731], [-12.686, 4.273, -13.696], [-1.609, 1.192, -13.64], [-9.944, 5.8, -13.631], [-15.48, 2.797, -13.632], [-10.045, 2.737, -13.603], [-1.691, 4.254, -13.587], [-4.488, 2.777, -13.584], [-7.276, 1.252, -13.57], [-12.852, 1.312, -13.528], [-2.546, 2.625, -11.817], [-11.815, 2.837, -11.778], [-5.568, 4.512, -11.725], [-5.55, 1.378, -11.708], [-14.693, 1.403, -11.686], [-0.011, 5.142, -11.648], [-9.004, 1.504, -11.678], [-2.924, 5.569, -11.59], [-8.407, 4.983, -11.556], [-11.931, 5.637, -11.556], [-4.106, 4.707, -9.391], [-14.464, 2.991, -9.467], [-0.002, 4.514, -9.301], [-12.398, 4.698, -9.262], [-6.073, 2.768, -9.388], [-10.404, 2.897, -9.392], [-8.204, 4.359, -9.227], [-2.121, 2.986, -9.212], [-8.334, 5.886, -7.263], [-16.556, 5.934, -7.252], [-4.17, 5.919, -7.218], [-12.487, 5.969, -7.201], [-14.526, 1.426, -7.327], [-10.391, 1.342, -7.303], [-2.072, 1.305, -7.266], [-6.229, 1.31, -7.25], [-12.462, 4.557, -5.193], [-14.54, 2.96, -5.193], [-8.308, 4.557, -5.193], [-10.385, 2.96, -5.193], [-4.154, 4.557, -5.193], [-6.231, 2.96, -5.193], [-16.617, 4.557, -5.193], [-2.077, 2.96, -5.193], [-12.462, 0.0, -3.116], [-14.54, 1.363, -3.116], [-8.308, 0.0, -3.116], [-10.385, 1.363, -3.116], [-4.154, 0.0, -3.116], [-6.231, 1.363, -3.116], [-16.617, 0.0, -3.116], [-2.077, 1.363, -3.116], [-12.462, 4.557, -1.038], [-14.54, 2.96, -1.038], [-8.308, 4.557, -1.038], [-10.385, 2.96, -1.038], [-4.154, 4.557, -1.038], [-6.231, 2.96, -1.038], [-16.617, 4.557, -1.038], [-2.077, 2.96, -1.038], [-12.462, 0.0, 1.038], [-14.54, 1.363, 1.038], [-8.308, 0.0, 1.038], [-10.385, 1.363, 1.038], [-4.154, 0.0, 1.038], [-6.231, 1.363, 1.038], [-16.617, 0.0, 1.038], [-2.077, 1.363, 1.038], [-12.462, 4.557, 3.116], [-14.54, 2.96, 3.116], [-8.308, 4.557, 3.116], [-10.385, 2.96, 3.116], [-4.154, 4.557, 3.116], [-6.231, 2.96, 3.116], [-16.617, 4.557, 3.116], [-2.077, 2.96, 3.116], [-12.462, 0.0, 5.193], [-14.54, 1.363, 5.193], [-8.308, 0.0, 5.193], [-10.385, 1.363, 5.193], [-4.154, 0.0, 5.193], [-6.231, 1.363, 5.193], [-16.617, 0.0, 5.193], [-2.077, 1.363, 5.193], [-8.296, 4.532, 7.236], [-4.177, 4.544, 7.25], [-16.585, 4.526, 7.271], [-12.497, 4.555, 7.304], [-2.08, 2.988, 7.237], [-10.41, 2.989, 7.244], [-6.228, 2.937, 7.27], [-14.531, 2.889, 7.322], [-8.287, 5.965, 9.223], [-4.176, 5.917, 9.289], [-0.042, 5.893, 9.322], [-2.101, 1.298, 9.26], [-12.445, 5.907, 9.387], [-10.375, 1.329, 9.298], [-6.228, 1.398, 9.4], [-14.556, 1.311, 9.475], [-8.355, 4.704, 11.294], [-4.124, 4.52, 11.321], [-10.236, 2.937, 11.298], [-0.174, 4.498, 11.362], [-2.168, 2.816, 11.323], [-12.334, 4.462, 11.418], [-14.581, 3.1, 11.397], [-6.307, 3.01, 11.509], [-9.014, 5.536, 13.619], [-3.614, 5.227, 13.64], [-0.554, 5.155, 13.715], [-11.916, 4.969, 13.783], [-2.728, 1.679, 13.756], [-6.37, 1.359, 13.809], [-14.576, 5.857, 13.871], [-9.452, 2.579, 13.922], [-14.703, 2.712, 13.999], [-6.323, 4.358, 14.002], [-4.561, 1.371, 15.64], [-10.201, 4.282, 15.692], [-7.406, 2.79, 15.682], [-1.954, 5.91, 15.734], [-15.641, 4.32, 15.751], [-7.43, 5.826, 15.771], [-10.343, 1.177, 15.782], [-15.767, 1.261, 15.805], [-1.934, 2.814, 15.808], [-12.993, 2.791, 15.825], [-4.667, 4.422, 15.872], [-13.007, 5.894, 15.905], [-0.08, 2.837, 16.857], [-11.118, 2.784, 16.873], [-8.39, 4.295, 16.861], [-5.564, 2.771, 16.876], [-2.771, 4.382, 16.911], [-13.882, 4.311, 16.961], [-6.585, 1.295, 17.981], [-1.063, 1.335, 18.005], [-9.327, 5.819, 18.01], [-14.904, 5.853, 18.038], [-3.724, 2.849, 18.016], [-3.809, 5.855, 18.025], [-6.537, 4.288, 18.013], [-9.325, 2.848, 18.043], [-12.138, 1.329, 18.064], [-12.008, 4.298, 18.06], [-14.878, 2.837, 18.062], [-0.954, 4.329, 18.058], [-13.91, 1.358, 19.25], [-2.828, 1.367, 19.235], [-8.36, 1.347, 19.198], [-11.121, 5.806, 19.24], [-0.065, 5.826, 19.242], [-5.604, 5.803, 19.203], [-10.161, 4.277, 20.354], [-15.724, 4.299, 20.375], [-4.643, 4.305, 20.347], [-12.936, 2.873, 20.376], [-1.859, 2.888, 20.347], [-7.406, 2.859, 20.345], [-10.136, 1.319, 20.415], [-15.695, 1.333, 20.422], [-4.624, 1.334, 20.402], [-12.918, 5.833, 20.429], [-1.844, 5.855, 20.42], [-7.375, 5.833, 20.401], [-13.907, 4.32, 21.552], [-2.835, 4.329, 21.527], [-8.354, 4.32, 21.536], [-11.122, 2.834, 21.548], [-0.063, 2.848, 21.544], [-5.6, 2.844, 21.527], [-12.104, 1.319, 22.672], [-1.027, 1.333, 22.666], [-6.573, 1.325, 22.666], [-14.883, 5.837, 22.678], [-3.809, 5.84, 22.669], [-9.329, 5.837, 22.675], [-14.87, 2.866, 22.728], [-3.794, 2.89, 22.719], [-9.307, 2.871, 22.723], [-12.094, 4.276, 22.743], [-1.028, 4.302, 22.718], [-6.547, 4.287, 22.722], [-13.901, 1.352, 23.853], [-2.827, 1.368, 23.83], [-8.351, 1.364, 23.86], [-11.116, 5.806, 23.859], [-0.052, 5.816, 23.858], [-5.593, 5.82, 23.853]]}, "structure_relaxed_in_r2scan": {"lattice_angstrom": [[0.0, 5.92, 0.0], [-16.617, 0.0, 0.0], [-4.904, 0.051, 40.971]], "species": ["Mo", "Mo", "Mo", "Mo", "Mo", "Mo", "Mo", "Mo", "Mo", "Mo", "Mo", "Mo", "C", "C", "C", "C", "C", "C", "Mo", "Mo", "Mo", "Mo", "Mo", "Mo", "Mo", "Mo", "Mo", "Mo", "Mo", "Mo", "As", "As", "Ga", "As", "As", "Ga", "As", "Ga", "Ga", "Ga", "As", "In", "As", "As", "In", "In", "As", "In", "Ga", "Ga", "Ga", "Ga", "As", "As", "As", "As", "As", "In", "As", "In", "As", "In", "As", "In", "Ga", "As", "Ga", "As", "Ga", "As", "Ga", "As", "As", "In", "As", "In", "As", "In", "As", "In", "Ga", "As", "Ga", "As", "Ga", "As", "Ga", "As", "As", "In", "As", "In", "As", "In", "As", "In", "Ga", "As", "Ga", "As", "Ga", "As", "Ga", "As", "As", "As", "As", "As", "In", "In", "In", "In", "Ga", "Ga", "Ga", "As", "Ga", "As", "As", "As", "As", "As", "In", "As", "In", "As", "In", "In", "Ga", "Ga", "Ga", "Ga", "As", "As", "As", "As", "As", "As", "Mo", "Mo", "Mo", "Mo", "Mo", "Mo", "Mo", "Mo", "Mo", "Mo", "Mo", "Mo", "C", "C", "C", "C", "C", "C", "Mo", "Mo", "Mo", "Mo", "Mo", "Mo", "Mo", "Mo", "Mo", "Mo", "Mo", "Mo", "C", "C", "C", "C", "C", "C", "Mo", "Mo", "Mo", "Mo", "Mo", "Mo", "Mo", "Mo", "Mo", "Mo", "Mo", "Mo", "C", "C", "C", "C", "C", "C", "Mo", "Mo", "Mo", "Mo", "Mo", "Mo", "Mo", "Mo", "Mo", "Mo", "Mo", "Mo", "C", "C", "C", "C", "C", "C"], "cartesian_positions_angstrom": [[-10.879, 4.271, -15.933], [-13.623, 5.738, -15.935], [-8.052, 2.778, -15.967], [-16.376, 4.265, -15.96], [-5.305, 4.263, -15.919], [-8.058, 5.757, -15.948], [-2.528, 2.778, -15.946], [-13.624, 2.784, -15.914], [-2.517, 5.773, -15.91], [-5.283, 1.292, -15.901], [-16.341, 1.28, -15.911], [-10.804, 1.258, -15.878], [-11.805, 2.719, -14.793], [-6.274, 2.78, -14.767], [-3.47, 4.235, -14.77], [-9.052, 4.246, -14.796], [-14.539, 4.252, -14.73], [-0.704, 2.784, -14.756], [-7.234, 4.289, -13.721], [-15.392, 5.922, -13.788], [-4.385, 5.836, -13.775], [-12.624, 4.271, -13.71], [-1.559, 1.149, -13.733], [-9.843, 5.83, -13.655], [-15.528, 2.85, -13.618], [-9.982, 2.736, -13.62], [-1.731, 4.167, -13.558], [-4.474, 2.806, -13.536], [-7.224, 1.262, -13.633], [-12.851, 1.32, -13.516], [-2.49, 2.491, -11.801], [-11.737, 2.778, -11.775], [-5.568, 4.633, -11.764], [-5.57, 1.389, -11.732], [-14.732, 1.44, -11.704], [0.059, 4.946, -11.719], [-8.875, 1.566, -11.685], [-2.804, 5.614, -11.625], [-8.494, 4.943, -11.555], [-11.897, 5.629, -11.587], [-4.102, 4.758, -9.48], [-14.443, 2.936, -9.474], [0.032, 4.48, -9.301], [-12.441, 4.744, -9.28], [-6.144, 2.765, -9.425], [-10.495, 2.928, -9.33], [-8.271, 4.357, -9.209], [-2.133, 3.003, -9.223], [-8.337, 5.889, -7.276], [-16.566, 5.918, -7.28], [-4.175, 5.909, -7.261], [-12.509, 5.97, -7.198], [-14.542, 1.421, -7.297], [-10.409, 1.333, -7.267], [-2.078, 1.304, -7.267], [-6.236, 1.321, -7.254], [-12.462, 4.557, -5.193], [-14.54, 2.96, -5.193], [-8.308, 4.557, -5.193], [-10.385, 2.96, -5.193], [-4.154, 4.557, -5.193], [-6.231, 2.96, -5.193], [-16.617, 4.557, -5.193], [-2.077, 2.96, -5.193], [-12.462, 0.0, -3.116], [-14.54, 1.363, -3.116], [-8.308, 0.0, -3.116], [-10.385, 1.363, -3.116], [-4.154, 0.0, -3.116], [-6.231, 1.363, -3.116], [-16.617, 0.0, -3.116], [-2.077, 1.363, -3.116], [-12.462, 4.557, -1.038], [-14.54, 2.96, -1.038], [-8.308, 4.557, -1.038], [-10.385, 2.96, -1.038], [-4.154, 4.557, -1.038], [-6.231, 2.96, -1.038], [-16.617, 4.557, -1.038], [-2.077, 2.96, -1.038], [-12.462, 0.0, 1.038], [-14.54, 1.363, 1.038], [-8.308, 0.0, 1.038], [-10.385, 1.363, 1.038], [-4.154, 0.0, 1.038], [-6.231, 1.363, 1.038], [-16.617, 0.0, 1.038], [-2.077, 1.363, 1.038], [-12.462, 4.557, 3.116], [-14.54, 2.96, 3.116], [-8.308, 4.557, 3.116], [-10.385, 2.96, 3.116], [-4.154, 4.557, 3.116], [-6.231, 2.96, 3.116], [-16.617, 4.557, 3.116], [-2.077, 2.96, 3.116], [-12.462, 0.0, 5.193], [-14.54, 1.363, 5.193], [-8.308, 0.0, 5.193], [-10.385, 1.363, 5.193], [-4.154, 0.0, 5.193], [-6.231, 1.363, 5.193], [-16.617, 0.0, 5.193], [-2.077, 1.363, 5.193], [-8.295, 4.556, 7.246], [-4.174, 4.55, 7.236], [-16.578, 4.533, 7.26], [-12.498, 4.572, 7.295], [-2.072, 2.997, 7.244], [-10.41, 3.005, 7.255], [-6.229, 2.946, 7.277], [-14.527, 2.892, 7.329], [-8.28, 6.004, 9.242], [-4.168, 5.917, 9.287], [-0.042, 5.872, 9.337], [-2.088, 1.29, 9.228], [-12.43, 5.914, 9.398], [-10.374, 1.363, 9.303], [-6.212, 1.419, 9.399], [-14.556, 1.311, 9.46], [-8.382, 4.782, 11.33], [-4.081, 4.53, 11.314], [-10.246, 2.992, 11.304], [-0.184, 4.495, 11.388], [-2.16, 2.768, 11.319], [-12.363, 4.508, 11.434], [-14.584, 3.104, 11.385], [-6.312, 3.109, 11.48], [-9.054, 5.646, 13.65], [-3.561, 5.182, 13.661], [-0.608, 5.006, 13.794], [-11.837, 5.047, 13.817], [-2.731, 1.689, 13.738], [-6.355, 1.354, 13.765], [-14.586, 5.881, 13.843], [-9.453, 2.498, 13.873], [-14.615, 2.616, 13.958], [-6.302, 4.392, 13.971], [-4.57, 1.369, 15.602], [-10.134, 4.188, 15.651], [-7.35, 2.821, 15.618], [-1.998, 5.939, 15.784], [-15.579, 4.262, 15.684], [-7.429, 5.811, 15.756], [-10.381, 1.13, 15.808], [-15.738, 1.288, 15.868], [-1.901, 2.858, 15.757], [-12.969, 2.814, 15.816], [-4.687, 4.387, 15.863], [-13.011, 5.924, 15.9], [-0.064, 2.88, 16.848], [-11.112, 2.801, 16.877], [-8.374, 4.264, 16.842], [-5.554, 2.77, 16.853], [-2.794, 4.335, 16.895], [-13.865, 4.305, 16.925], [-6.544, 1.325, 17.984], [-1.037, 1.349, 17.998], [-9.348, 5.814, 17.993], [-14.874, 5.826, 18.006], [-3.758, 2.833, 18.03], [-3.784, 5.824, 18.039], [-6.529, 4.3, 17.999], [-9.31, 2.827, 18.062], [-12.108, 1.336, 18.082], [-12.042, 4.288, 18.078], [-14.844, 2.832, 18.057], [-0.987, 4.322, 18.058], [-13.921, 1.338, 19.229], [-2.834, 1.354, 19.22], [-8.364, 1.309, 19.181], [-11.134, 5.793, 19.242], [-0.076, 5.827, 19.219], [-5.608, 5.808, 19.195], [-10.159, 4.271, 20.345], [-15.731, 4.301, 20.365], [-4.645, 4.288, 20.346], [-12.977, 2.866, 20.369], [-1.856, 2.874, 20.332], [-7.436, 2.828, 20.35], [-10.162, 1.306, 20.414], [-15.708, 1.329, 20.392], [-4.634, 1.325, 20.381], [-12.972, 5.818, 20.413], [-1.891, 5.819, 20.378], [-7.393, 5.798, 20.386], [-13.927, 4.283, 21.576], [-2.836, 4.293, 21.53], [-8.354, 4.286, 21.541], [-11.136, 2.846, 21.529], [-0.075, 2.856, 21.527], [-5.599, 2.843, 21.533], [-12.1, 1.33, 22.686], [-1.018, 1.328, 22.695], [-6.576, 1.332, 22.67], [-14.874, 5.81, 22.705], [-3.787, 5.813, 22.687], [-9.344, 5.804, 22.682], [-14.912, 2.843, 22.73], [-3.781, 2.858, 22.722], [-9.299, 2.84, 22.713], [-12.094, 4.286, 22.726], [-1.035, 4.29, 22.731], [-6.542, 4.287, 22.714], [-13.929, 1.344, 23.867], [-2.826, 1.344, 23.852], [-8.375, 1.33, 23.871], [-11.134, 5.811, 23.863], [-0.074, 5.817, 23.871], [-5.592, 5.807, 23.853]]}}], "notes_on_the_results": {"notes": ["at electron barriers under 0.17 eV the Fermi level is inside r²SCAN's own conduction band, whose electrons may hold the barrier up", "the search could add or remove atoms at the chemical potentials given, as if from a reservoir, and the interface energy includes what that gained; had the two crystals been their only source, with pure elements left over or the alloy's proportions shifted, the same cells would give 1.69 J/m², or less if those elements reacted in turn", "the calculated gap is 0.2 to 0.4 eV narrower than the measured one"]}, "run_times": ["structure search with the learned potential PET-MAD, 4 runs (97 to 254 atoms): 487 to 1,037 s each on 16 vCPUs (AMD EPYC).", "r²SCAN relaxation in our DFT code (210 atoms): 795 s on 60 vCPUs (AMD EPYC).", "r²SCAN single point in our DFT code (210 atoms): 1,012 s on 60 vCPUs (Intel Xeon)."]}